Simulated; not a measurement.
{"formula": "Sc4AuAsTe2", "space_group": "P2/m", "property": "relaxed structure and formation energy", "method": {"name": "r²SCAN", "program": "our DFT code", "known_error": "On compounds other than oxides and halides in our tests, it missed measured formation enthalpies by 0.06 eV per atom and volumes by 1.6% on average. Its competing phases and elements may have used any of our builds. Put on one zero, their energies agreed within 0.13 meV per atom in nine of ten, but about one magnetic run in fifty ended in another state."}, "notes": ["A learned potential took the relaxation's first steps, and DFT finished it. No distortion of lower symmetry was looked for, except any that an order of spins or orbitals brings, so the crystal may be unstable against one.", "The values with spin–orbit coupling rest on a further run, with no atom moved. All the others leave it out. In our tests on six compounds, our DFT code and VASP differed by 0.01 eV per atom on average in the coupling's effect on the formation energy.", "The hull is built from a list of measured and predicted phases of these elements, in the same method. Most of those were relaxed by a learned potential and then loosely by DFT, which in a few left the potential's cell as it was.", "In our tests the cohesive energies of 22 transition metals missed by 0.4 eV per atom on average, and a compound carries its elements' errors in proportion.", "The states at the Fermi level are averaged over about 0.1 eV.", "A label such as Sc1 counts that element's sites, in the structure's order.", "Our list of phases has no other structure of this formula, so none was compared."], "structure": {"cell": {"a": 6.991, "b": 3.971, "c": 7.121, "beta": 108.69}, "sites": [["Sc", "2m", 0.2177, 0, 0.7351], ["Sc", "2n", 0.2199, 0.5, 0.2454], ["Au", "1a", 0, 0, 0], ["As", "1f", 0, 0.5, 0.5], ["Te", "1e", 0.5, 0.5, 0], ["Te", "1g", 0.5, 0, 0.5]], "relaxed_in": "r²SCAN", "before_relaxation": {"source": "a calculated one from the Alexandria database", "space_group": "P2/m", "cell": {"a": 7.011, "b": 3.976, "c": 7.125, "beta": 108.58}, "sites": [["Sc", "2m", 0.2196, 0, 0.7336], ["Sc", "2n", 0.2233, 0.5, 0.2478], ["Au", "1a", 0, 0, 0], ["As", "1f", 0, 0.5, 0.5], ["Te", "1e", 0.5, 0.5, 0], ["Te", "1g", 0.5, 0, 0.5]]}}, "values": {"formation_energy_eV_per_atom": -1.23, "energy_above_hull_meV_per_atom": 96, "cohesive_energy_eV_per_atom": 4.6, "band_gap_eV": 0.0, "states_at_fermi_level_per_eV_per_atom": 0.65, "unenhanced_sommerfeld_coefficient_mJ_per_K2_per_mol_of_atoms": 1.53, "density_g_per_cm3": 6.27, "volume_Å3_per_atom": 23.41, "magnetic_order": "none", "formation_energy_with_spin_orbit_eV_per_atom": -1.243, "band_gap_with_spin_orbit_eV": 0.0, "states_at_fermi_level_with_spin_orbit_per_eV_per_atom": 0.63, "dimensions_of_bonding": 3, "is_polar": false, "nearest_neighbours_Å": {"Sc–As": 2.73, "Sc–Au": 2.76, "Sc–Te": 2.96}, "neighbours": {"Sc1": "2 As at 2.73 Å, 1 Au at 2.78 Å, 3 Te (1 at 2.97 and 2 at 3.00 Å) and 3 Sc (2 at 3.69 and 1 at 3.73 Å)", "Sc2": "1 As at 2.73 Å, 2 Au at 2.76 Å, 3 Te (2 at 2.96 and 1 at 3.01 Å) and 2 Sc at 3.69 Å", "Au": "6 Sc (4 at 2.76 and 2 at 2.78 Å) [octahedron, angles 83 to 97°]", "As": "6 Sc at 2.73 Å", "Te1": "6 Sc (4 at 3.00 and 2 at 3.01 Å)", "Te2": "6 Sc (4 at 2.96 and 2 at 2.97 Å)"}, "shortest_distances_of_other_pairs_Å": {"Au–Au": 3.97}, "lowest_mixture_of_other_formulas": [{"formula": "Sc2AsTe", "space_group": "P6_3/mmc", "share_of_atoms": 0.5, "formation_energy_eV_per_atom": -1.547, "structure_is_by_analogy": true}, {"formula": "Sc7Te8", "space_group": "P-1", "share_of_atoms": 0.234, "formation_energy_eV_per_atom": -1.411, "structure_is_from": "our own calculations"}, {"formula": "ScAu", "space_group": "Cmcm", "share_of_atoms": 0.219, "formation_energy_eV_per_atom": -0.86, "structure_is_by_analogy": true}, {"formula": "Sc2Au", "space_group": "Pnma", "share_of_atoms": 0.047, "formation_energy_eV_per_atom": -0.715, "structure_is_from": "the Materials Project"}], "energy_above_that_mixture_meV_per_atom": 96}, "notes_on_the_results": {"notes": ["Through its 2 As and 3 Te, Sc1 shares edges with 8 Sc, and corners with 9 Sc (Sc–As/Te–Sc 85 to 180°). Through its 1 As and 3 Te, Sc2 shares edges with 5 Sc, and corners with 10 Sc (Sc–As/Te–Sc 84 to 180°). That count leaves out Au.", "The formation energy is relative to hcp Sc (ferromagnetic in r²SCAN, unlike the real metal; the moments lower that metal by about 40 meV per Sc atom), fcc Au, black As (not its usual form) and trigonal Te.", "The ScAu in the mixture lies 5 meV per atom below a measured form, which is in space group Pm-3m (COD 1510291).", "No lower state came from starting with parallel or opposed spins."]}, "run_times": {"relaxation_and_ground_state": ["The learned potential PET-MAD, first guess at the structure, which DFT may not use (8 atoms): 13 s on 4 vCPUs (Intel Xeon).", "Our DFT code, r²SCAN single point, 9 runs (8 atoms): from 12 s (54 k-points, spin-polarised) to 54 s (168 k-points, spin-polarised, light settings) on 4 vCPUs, summing to 5.1 min.", "Our DFT code, r²SCAN single point, 3 runs: from 12 s to 19 s (both of those: 16 atoms, 100 k-points, spin-polarised, light settings) on 16 vCPUs, summing to 46 s.", "Our DFT code, r²SCAN relaxation (8 atoms, 224 k-points, 5 steps): 10 s on 16 vCPUs (AMD EPYC).", "Our DFT code, r²SCAN single point with band energies (8 atoms, 240 k-points, bands at 324 k-points): 20 s on 16 vCPUs (Intel Xeon).", "Our DFT code, r²SCAN single point with density of states (8 atoms, 96 k-points, 768-point k-mesh for the density of states): 7 s on 16 vCPUs (AMD EPYC).", "Our DFT code, r²SCAN+SOC single point with density of states (8 atoms, 96 k-points, 768-point k-mesh for the density of states): 30 s on 16 vCPUs (AMD EPYC).", "Together these used 51 vCPU-minutes."]}}